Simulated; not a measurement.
{"formula": "CsGd2Ag3Se5", "space_group": "Cmcm", "property": "orbital make-up of the electronic states", "method": {"name": "r²SCAN+rVV10, with Löwdin's projections of the states", "program": "our DFT code", "known_error": "In our tests on 61 crystals, our DFT code and VASP agreed within 0.05 eV on a centre and 1 point on a share nine times in ten, but another choice of orbitals often changes a share by 10 to 60% of itself, and typically moves a centre by 0.1 eV, or by 0.3 for an early metal's d and 0.7 for a metal's p."}, "notes": ["Our DFT code projects the states on free atoms' orbitals, made orthogonal by Löwdin's method, and our own script averages over energy, so counts and shares are approximate.", "A shell's centre is the mean energy of the middle 80% of its filled states, over all its element's atoms, and its marks are the means around their 10% and 90% points. Its count includes its share of the bonds, so a formally empty shell has one too.", "r²SCAN puts Gd's filled 4f states about 3 eV too high, and its empty ones too low.", "Energies are from the valence-band top, and states are counted down to −12 eV, or −17 for Cs 5p, Gd 5d and Se 4p. A shell may have gaps between its marks, so its centre is a mean and needn't be a level. Weight in a distant band can pull a mark far out, and the centre too.", "The shares of the highest filled and the lowest empty state are means over any states that are degenerate with them. Those within 0.3 eV can differ, since a flatter band nearby can outweigh that state.", "The empty d shell of Cs isn't projected on, so the other atoms' shares take in part of that weight.", "The d shell of Gd is wide enough to take in part of the neighbours' states, so its weight in the filled states can be too high.", "These states are calculated without spin–orbit coupling, which would split Cs 5p, Gd 4f and Se 4p.", "The remaining notes are on the crystal's structure and ground state.", "The gap in r²SCAN+rVV10 is typically 20 to 30% too narrow, by our tests.", "r²SCAN+rVV10 can choose the wrong magnetic order, or give one to a crystal that really has none."], "caution": "Some of these results are doubtful; see the notes after them.", "structure": {"cell": {"a": 4.292, "b": 15.385, "c": 17.515}, "sites": [["Cs", "4c", 0, 0.0611, 0.25], ["Ag", "4c", 0, 0.3437, 0.25], ["Ag", "8f", 0, 0.4174, 0.5396], ["Gd", "8f", 0, 0.1929, 0.5952], ["Se", "4c", 0, 0.7468, 0.25], ["Se", "8f", 0, 0.1797, 0.07], ["Se", "8f", 0, 0.4326, 0.1171]], "relaxed_in": "r²SCAN+rVV10", "starting_structure": "a measured one from the Crystallography Open Database"}, "values": {"filled_shells": {"Cs 5p": {"electrons_per_atom": 6.0, "centre_eV": -8.25, "lower_mark_eV": -8.5, "upper_mark_eV": -7.9}, "Ag 4d": {"electrons_per_atom": 9.8, "centre_eV": -3.77, "lower_mark_eV": -4.7, "upper_mark_eV": -1.9}, "Gd 5d": {"electrons_per_atom": 1.9, "centre_eV": null, "lower_mark_eV": null, "upper_mark_eV": -1.2}, "Gd 4f": {"electrons_per_atom": 7.1, "centre_eV": -4.98, "lower_mark_eV": -5.0, "upper_mark_eV": -4.8}, "Se 4p": {"electrons_per_atom": 4.8, "centre_eV": -2.47, "lower_mark_eV": -4.7, "upper_mark_eV": -0.8}}, "shares_within_0.3_eV_of_the_valence_band_top_percent": {"Se 4p": 72, "Ag 4d": 19, "Gd 5d": 3, "Gd 4f": 3, "the rest": 3}, "shares_within_0.3_eV_of_the_conduction_band_bottom_percent": {"Gd 4f": 28, "Se 4p": 8, "Gd 5d": 6, "Ag 4d": 1, "the rest": 56}, "shares_of_the_highest_filled_state_percent": {"Se 4p": 75, "Ag 4d": 18, "Gd 4f": 4, "Gd 5d": 1, "the rest": 2}, "shares_of_the_lowest_empty_state_percent": {"Se 4p": 8, "Gd 4f": 6, "Gd 5d": 3, "Ag 4d": 1, "the rest": 82}}, "ground_state": {"method": "r²SCAN+rVV10", "program": "our DFT code", "energy_above_hull_meV_per_atom": 0, "magnetic_order": "antiferromagnetic"}, "notes_on_the_results": {"notes": ["Part of Gd 5d lies far down, among the s bands, which pull its lower mark down to −11.3 eV, and can pull its centre too, which comes out at −3.41 eV, so neither is given as a value.", "The highest energy at which Cs 5p holds most of the states is −7.97 eV, and the next band begins 2.70 eV above that.", "The rest of the states lies in shells that aren't named, such as most elements' outer s, or in no orbital, as between the atoms. At the conduction-band bottom it is so large that the named shells are a poor description. Most metals' empty p shells aren't projected on, so their neighbours' counts and shares take in part of that weight."]}, "run_times": {"this_property": ["Our DFT code, r²SCAN+rVV10 single point with density of states (44 atoms, 36 k-points, 224-point k-mesh for the density of states, spin-polarised): 11 min on 16 vCPUs (AMD EPYC)."]}}